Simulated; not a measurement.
{"formula": "Ba4As2Te", "space_group": "I4_1/amd", "property": "orbital make-up of the electronic states", "method": {"name": "r²SCAN+rVV10, with Löwdin's projections of the states", "program": "our DFT code", "known_error": "In our tests on 61 crystals, our DFT code and VASP agreed within 0.05 eV on a centre and 1 point on a share nine times in ten, but another choice of orbitals often changes a share by 10 to 60% of itself, and typically moves a centre by 0.1 eV, or by 0.3 for an early metal's d and 0.7 for a metal's p."}, "notes": ["Our DFT code projects the states on free atoms' orbitals, made orthogonal by Löwdin's method, and our own script averages over energy, so counts and shares are approximate.", "A shell's centre is the mean energy of the middle 80% of its filled states, over all its element's atoms, and its marks are the means around their 10% and 90% points. Its count includes its share of the bonds, so a formally empty shell has one too.", "Energies are from the valence-band top, and states are counted down to −17 eV. A shell may have gaps between its marks, so its centre is a mean and needn't be a level. Weight in a distant band can pull a mark far out, and the centre too.", "The shares of the highest filled and the lowest empty state are means over any states that are degenerate with them. Those within 0.3 eV can differ, since a flatter band nearby can outweigh that state.", "The rest of the states lies in shells that aren't named, such as most elements' outer s, or in no orbital, as between the atoms. At the lowest empty state it is so large that the named shells are a poor description. Most metals' empty p shells aren't projected on, so their neighbours' counts and shares take in part of that weight.", "The empty d shell of Ba is projected on for the shares, and not for the counts.", "The d shell of Ba is wide enough to take in part of the neighbours' states, so its weight in the filled states can be too high.", "These states are calculated without spin–orbit coupling, which would split Ba 5p and Te 5p.", "The remaining notes are on the crystal's structure and ground state.", "Without spin–orbit coupling, a narrow gap in r²SCAN+rVV10 of a compound of Sb, Te, Hg or Tl can be too wide as well as too narrow."], "structure": {"origin_choice": 2, "cell": {"a": 10.544, "c": 10.757}, "sites": [["Ba", "16h", 0, 0.067, 0.7124], ["As", "8c", 0, 0, 0], ["Te", "4b", 0, 0.25, 0.375]], "relaxed_in": "r²SCAN+rVV10", "starting_structure": "a calculated one from the Alexandria database"}, "values": {"filled_shells": {"Ba 5p": {"electrons_per_atom": 6.0, "centre_eV": -13.44, "lower_mark_eV": -13.8, "upper_mark_eV": -13.1}, "As 4s": {"electrons_per_atom": 1.8, "centre_eV": -8.8, "lower_mark_eV": -10.0, "upper_mark_eV": -8.7}, "As 4p": {"electrons_per_atom": 5.0, "centre_eV": -0.87, "lower_mark_eV": -1.6, "upper_mark_eV": -0.4}, "Te 5s": {"electrons_per_atom": 1.9, "centre_eV": -10.71, "lower_mark_eV": -11.6, "upper_mark_eV": -10.7}, "Te 5p": {"electrons_per_atom": 5.4, "centre_eV": -2.51, "lower_mark_eV": -2.7, "upper_mark_eV": -1.9}}, "shares_within_0.3_eV_of_the_valence_band_top_percent": {"As 4p": 77, "Ba 5d": 20, "the rest": 3}, "shares_within_0.3_eV_of_the_conduction_band_bottom_percent": {"Ba 5d": 63, "As 4s": 7, "As 4p": 2, "the rest": 27}, "shares_of_the_highest_filled_state_percent": {"As 4p": 80, "Ba 5d": 18, "the rest": 2}, "shares_of_the_lowest_empty_state_percent": {"Ba 5d": 30, "As 4s": 15, "Te 5s": 2, "the rest": 53}}, "ground_state": {"method": "r²SCAN+rVV10", "program": "our DFT code", "energy_above_hull_meV_per_atom": 77, "magnetic_order": "none"}, "notes_on_the_results": {"notes": ["The highest energy at which Ba 5p holds most of the states is −13.20 eV, and the next band begins 2.35 eV above that."]}, "run_times": {"this_property": ["Our DFT code, r²SCAN+rVV10 single point with density of states, 2 runs (14 atoms, 4×4×4 k-mesh, 8×8×8 k-mesh for the density of states): 37 to 45 s each on 16 vCPUs (AMD EPYC).", "Of these, the runs added for the analysis of the shells (methods run: r²SCAN+rVV10) used 9.9 vCPU-minutes.", "Of these, the runs added for the analysis of the band edges (methods run: r²SCAN+rVV10) used 12 vCPU-minutes.", "A calculation may also rest on runs that weren't added for it."]}}